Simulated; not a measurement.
{"formula": "CuSbS3", "space_group": "R-3", "property": "point defect", "of": {"defect": "W on Sb's site"}, "method": {"name": "DD-RSH-CAM supercell at one k-point, with the atoms held where r²SCAN+rVV10 left them after a search in PBEsol, and corrected for its size", "program": "VASP 6.6.1, with our DFT code for the band gap and the permittivities, our DFT code for the step to the valence-band top, and pydefect 0.10.1 for the correction", "known_error": "Seventeen donors' levels were 0.19 eV from measured ones on average, but the six deeper than 0.1 eV were 0.4 off and the worst 1.7. Any check of this hybrid's levels against measurement, here or in the notes, used r²SCAN's step from the supercell's highest filled level to the valence-band top. None was repeated with the hybrid's own step, which is used here. That step is calculated in our DFT code, and is taken to be the same in VASP."}, "notes": ["Those differ slightly, which adds to the error of any difference between the runs, and can by itself fail a check.", "Charges from +1 to −1 were calculated, in a supercell of 60 atoms whose images lie 11.3 Å apart. There, at one mean-value k-point, away from Γ, VASP relaxed eleven defect structures with PBEsol, and then, with r²SCAN+rVV10, the best at each charge that the defect held. A relaxation stops, often at its first step in the second functional, once it is predicted to gain under 4 meV more in the first or 8 meV in the second, and that gain is counted. One that runs out of steps may have up to 50 meV left. The size correction (after Kumagai and Oba) uses a static permittivity of 7.3 to 18.4 by axis, from our DFT code's perturbation theory with r²SCAN. That functional gives this crystal a direct gap of only 0.34 eV, so the permittivity is a rough one, from a coarse k-mesh that avoids the points of high symmetry.", "Only the nearest neighbours are listed, so longer bonds may be left out.", "Spin–orbit coupling is left out, though it is strong in the 5d shell of W, so any level or spin that involves that shell is less sure.", "The remaining notes are on the crystal's structure and ground state.", "r²SCAN+rVV10 puts Cu's and Ag's filled d levels too high, so such a compound's gap is typically 0.6 to 1.1 eV too narrow, and can close."], "caution": "Some of these results are doubtful; see the notes after them.", "structure": {"cell": {"a": 6.282, "c": 18.16}, "sites": [["Cu", "6c", 0, 0, 0.0752], ["Sb", "6c", 0, 0, 0.3345], ["S", "18f", 0.0033, 0.3522, 0.9168]], "relaxed_in": "r²SCAN+rVV10", "starting_structure": "a calculated one from the Alexandria database"}, "values": {"host_band_gap_eV": 1.11, "stable_charges": [1, 0], "transition_levels": [{"charges": "+1/0", "above_valence_band_eV": 0.63, "below_conduction_band_eV": 0.48}]}, "ground_state": {"method": "r²SCAN+rVV10", "program": "our DFT code", "energy_above_hull_meV_per_atom": 38, "magnetic_order": "none"}, "notes_on_the_results": {"notes": ["VASP then ran DD-RSH-CAM on three of the defect's structures and on the perfect cell, with the atoms held. Those are the states that were stable in r²SCAN or might become so, with any other spin that lay lowest in PBEsol but that neither of the two could hold, and the hybrid hasn't tested any other charge. The valence-band top is the perfect cell's highest level, moved by DD-RSH-CAM's own step from its k-point to the true top, and the gap of 1.1 eV is DD-RSH-CAM's by our DFT code. These values leave out spin–orbit coupling, which narrows the ground state's gap by 0.02 eV. The step from the perfect cell's highest filled level to the valence-band top is 0.03 eV, by two DD-RSH-CAM runs in our DFT code on r²SCAN+rVV10's structures: the perfect supercell at its one k-point, and the crystal's own cell on a k-mesh. Having only one k-point shifts that level, usually downwards through the exact exchange, and counting the step from it cancels that error. DD-RSH-CAM's share of exact exchange falls from 100% at short range to 8% at long range, which is the inverse of the crystal's electronic permittivity, and is half way between at 0.4 Å. In our tests DD-RSH-CAM gives Cu₂O its measured gap, but makes those of CuCl, CuBr and CuI 0.5 to 0.8 eV too wide.", "As the Fermi level rises through the gap, the defect's charge goes from +1 to 0. (+1/0) lies 0.63 eV above the valence-band top and 0.48 eV below the conduction-band bottom. No negative state was found to be stable in the gap (though the crossing (0/−1) lies only 0.04 eV inside the conduction band).", "Counting from the valence-band top, the study from r²SCAN+rVV10's energies, in HSE06's gap of 0.9 eV, has (+1/0) at 0.63 eV; (0/−1) at 0.86 eV. That puts (+1/0) 0.24 eV and (0/−1) 0.01 eV below HSE06's conduction-band bottom.", "At a charge of +1, it has 6 S at 2.29 to 2.56 Å, where Sb had 6 S at 2.54 Å, and lies 0.3 Å off the site. At a charge of 0, with one unpaired electron and 59% of the atoms' spin on one W, it has 6 S at 2.31 to 2.53 Å, where Sb had 6 S at 2.54 Å.", "At a charge of −1, DD-RSH-CAM leaves a force of 0.8 eV/Å, net of any in the perfect cell, on an atom of a localised state that misses being stable by 0.04 eV, so that state might gain up to some tenths of an eV by relaxing.", "Where W has a partly filled d or f shell, its levels are less sure, since its structures and spins come from semilocal functionals, and a hybrid too can misplace such a shell. Not every starting structure settled in the search for a distortion that traps an electron at a charge of +1, so a lower state at a charge of 0 may have been missed.", "In r²SCAN another spin lay about as low at a charge of −1. The hybrid may not have been run with that spin, so such a charge may be more stable than it seems here."]}, "run_times": {"this_property": ["Our DFT code, r²SCAN DFPT permittivity and Born charges with their ground state (10 atoms, 200 k-points, further k-points of its own for the field's response): 9 s on one H100 GPU.", "Our DFT code, RPA@r²SCAN dielectric matrix at one q-point with its ground state (10 atoms, 4 k-points, 863 empty bands, 150 eV screening cutoff): 12 s on 16 vCPUs (Intel Xeon).", "Our DFT code, DD-RSH-CAM single point (10 atoms, 81 k-points): 43 s on 16 vCPUs (AMD EPYC).", "Our DFT code, DD-RSH-CAM's screened stand-in single point with band energies (10 atoms, 81 k-points, bands at 2 k-points): 66 s on 16 vCPUs (AMD EPYC).", "Our DFT code, r²SCAN single point, 2 runs (10 atoms): 8 s (4×4×4 k-mesh) and 12 s (200 k-points) on 4 vCPUs (AMD EPYC).", "Our DFT code, r²SCAN single point with band energies (10 atoms, 100 k-points, bands at 112 k-points): 9 s on 16 vCPUs (AMD EPYC).", "Our DFT code, r²SCAN single point with band energies (10 atoms, 100 k-points, bands at 13 k-points): 15 s on 4 vCPUs (AMD EPYC).", "Our DFT code, HSE06 single point with band energies (10 atoms, 81 k-points, bands at 2 k-points): 77 s on 16 vCPUs (AMD EPYC).", "Our DFT code, HSE06 single point (10 atoms, 81 k-points): 57 s on 16 vCPUs (AMD EPYC).", "Our DFT code, r²SCAN single point with band energies (10 atoms, 98 k-points, bands at 4 k-points): 6 s on 4 vCPUs (AMD EPYC).", "Our DFT code, r²SCAN DFPT permittivity and Born charges with their ground state (10 atoms, 50 k-points): 2.4 min on 16 vCPUs (AMD EPYC).", "Our DFT code, r²SCAN DFPT Γ-point phonons with their ground state (10 atoms, 50 k-points): 8.3 min on 16 vCPUs (AMD EPYC).", "pydefect, finite-size charge corrections, 14 runs: 2 to 3 s each on 4 vCPUs (AMD EPYC), summing to 35 s.", "Our DFT code, DD-RSH-CAM single point of the perfect supercell for the step to the valence-band top (60 atoms, 1 k-point): 23 s on 16 vCPUs (Intel Xeon).", "Our DFT code, DD-RSH-CAM single point with band edges for the step to the valence-band top (10 atoms, 100 k-points): 58 s on 16 vCPUs (Intel Xeon).", "Its runs, timed or not, include those on the perfect crystal, and the semilocal search for the defect's structures."]}}